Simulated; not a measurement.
{"formula": "CsRbNaCl3", "space_group": "P2_1/m", "property": "refractive index and optical absorption", "method": {"name": "r²SCAN+rVV10 by independent particles, moved to HSE06's gap, without excitons, local fields, phonons or spin–orbit coupling", "program": "dft", "known_error": "In our tests on 54 crystals with direct gaps over 1.2 eV, it missed the refractive index measured below the gap by 3% on average, while Abbe numbers were about a quarter too high, and absorption near the edge was often only half the measured."}, "notes": ["The onsets rest on HSE06's gap, which is too narrow in such halides, and leave out excitons, which lower a real edge and so take back part of that error. In our tests on five, that gap lay from 1.5 eV under the measured edge of absorption to 0.3 above it.", "The remaining notes are on the crystal's structure and ground state.", "The gap of a halide in r²SCAN+rVV10 is typically 25 to 35% too narrow, by our tests."], "caution": "The crystal's structure or ground state is in some doubt; see the notes after the results.", "values": {"refractive_index_at_long_wavelengths": 1.57, "electronic_permittivity": 2.48, "refractive_index_at_589_nm": 1.59, "birefringence_at_long_wavelengths": 0.007, "birefringence_at_589_nm": 0.008, "abbe_number": 49, "onset_of_direct_absorption_at_1_per_μm_eV": 6.18, "onset_above_band_gap_eV": 0.18, "onset_of_direct_absorption_at_10_per_μm_eV": 7.12, "direct_absorption_at_589_nm_per_μm": 0, "efficiency_of_an_ideal_solar_cell_0.5_μm_thick_by_direct_absorption_percent": 0.0}, "structure": {"cell": {"a": 7.824, "b": 4.567, "c": 11.181, "beta": 102.44}, "sites": [["Cs", "2e", 0.3459, 0.25, 0.3254], ["Rb", "2e", 0.7613, 0.25, 0.0553], ["Na", "2e", 0.1241, 0.25, 0.6389], ["Cl", "2e", -0.0447, 0.25, 0.8265], ["Cl", "2e", 0.4362, 0.25, 0.8171], ["Cl", "2e", 0.7947, 0.25, 0.4702]], "relaxed_in": "r²SCAN+rVV10", "starting_structure": "a calculated one from the Alexandria database"}, "ground_state": {"method": "r²SCAN+rVV10", "program": "dft", "energy_above_hull_meV_per_atom": 36, "magnetic_order": "none"}, "notes_on_the_results": {"notes": ["Every transition is moved up by 0.80 eV, which makes the least direct gap 5.99 eV, as in HSE06. That is also its band gap.", "The transition across r²SCAN+rVV10's least direct gap, at Γ, is allowed: its Kane energy 2|p|²/m is 1.33 eV, as a mean over polarisations.", "Some polarisation reaches 1 per μm at 6.01 eV, and at 6.32 eV all of them do, a spread of 0.31 eV. The first polarisation lies perpendicular to the bc plane and the last along b, 90° apart.", "Up to 13 eV, the mean ε₂, smoothed by 0.1 eV, has peaks of 2.8 at 9.4 eV and 2.8 at 10.7 eV.", "The remaining notes are on the crystal's structure and ground state.", "The crystal's relaxation moved far from the starting structure."]}, "run_times": {"this_property": ["HSE06 single point with band energies (12 atoms, 18 k-points, bands at 6 k-points): 8 s on 16 vCPUs (AMD EPYC).", "r²SCAN+rVV10 single point with independent-particle optics (12 atoms, 48 k-points, 24-point k-mesh for the optics, 116 bands, k·p interpolation between the k-points): 25 s on 4 vCPUs (AMD EPYC).", "r²SCAN+rVV10 single point with independent-particle optics (12 atoms, 48 k-points, 1 k-point for the optics, 37 empty bands): 16 s on 4 vCPUs (AMD EPYC).", "Together these used 4.9 vCPU-minutes."]}}